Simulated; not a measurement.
{"formula": "TlPuGe2Br8", "space_group": "P-1", "property": "effective masses", "method": {"name": "r²SCAN+rVV10 without spin–orbit coupling or phonons, as the bare bands' conductivity masses, averaged over each edge's carriers at 300 K", "program": "The DFT code and BoltzTraP2 26.3.1"}, "notes": ["A carrier's mass is the harmonic mean over directions.", "The distance to the next band is the least at one k-point, among the states within 0.1 eV of the edge.", "A density-of-states mass is that of one band with both spins which would hold as many carriers.", "The moments are held in their order, which a real crystal may have lost at 300 K. Another order, even of nearly the same energy, can halve or double a heavy mass.", "Values are capped at 50 mₑ. A heavier mass is only rough, and the interpolation's noise can make it far too light.", "In reality an actinide's 5f bands are much changed by spin–orbit coupling and by correlation, which are left out, so the figures for any edge that is made of them are only a rough guide.", "Coordinates of k are in the reciprocal axes of the conventional cell.", "The remaining notes are on the crystal's structure and ground state.", "A partly filled 5f shell has several states in r²SCAN, and a calculation can end in one that is up to 0.1 eV per atom above the lowest, with another gap and another ranking of the magnetic orders.", "r²SCAN puts the filled 5f levels of plutonium too high and the empty ones too low, so the real gap may be much wider than r²SCAN's, as it was by 1.5 to 2 eV in our tests of three dioxides.", "With spin–orbit coupling a gap in r²SCAN+rVV10 is usually too narrow, so it needn't be nearer the real one than the gap without.", "r²SCAN+rVV10 can choose the wrong magnetic order, or give one to a crystal that really has none."], "caution": "Some of these results are doubtful; see the notes after them.", "values": {"electron_mass_mₑ": 25, "electron_masses_by_direction_mₑ": {"at 13° from the normal to the ac plane": 16, "at 12° from a": 19, "normal to the ab plane": "over 50"}, "electron_density_of_states_mass_mₑ": 12, "effective_density_of_conduction_states_at_300_K_per_cm3": 1.1e+21, "conduction_bottom_at": "near k = (0.4, 0.38, 0.11)", "distance_to_the_next_conduction_band_of_its_spin_eV": 0.0, "distance_to_the_conduction_bottom_of_the_other_spin_eV": 1.34, "hole_mass_mₑ": "over 50", "hole_masses_by_direction_mₑ": {"at 6° from [1−10]": "over 50", "at 3° from [110]": "over 50", "at 3° from the normal to the ab plane": "over 50"}, "hole_density_of_states_mass_mₑ": 16, "effective_density_of_valence_states_at_300_K_per_cm3": 1.7e+21, "valence_top_at": "zone-boundary point k = (0, 0, 0.5)", "distance_to_the_next_valence_band_of_its_spin_eV": 0.12, "distance_to_the_valence_top_of_the_other_spin_eV": 0.56}, "structure": {"cell": {"a": 6.458, "b": 7.041, "c": 9.073, "alpha": 84.11, "beta": 86.08, "gamma": 88.69}, "sites": [["Tl", "1a", 0, 0, 0], ["Pu", "1b", 0, 0, 0.5], ["Ge", "2i", 0.4789, 0.4815, 0.2484], ["Br", "2i", 0.258, 0.8361, 0.2759], ["Br", "2i", 0.2477, 0.3438, 0.4801], ["Br", "2i", 0.2693, 0.8482, 0.7227], ["Br", "2i", 0.2537, 0.3795, 0.0635]], "relaxed_in": "r²SCAN+rVV10", "starting_structure": "a calculated one from the Alexandria database"}, "ground_state": {"method": "r²SCAN+rVV10", "program": "dft", "energy_above_hull_meV_per_atom": 72, "magnetic_order": "ferromagnetic", "kind_of_order_is_decided_in_this_method": false}, "notes_on_the_results": {"notes": ["Electrons, whose edge lies at a point near k = (0.4, 0.38, 0.11): 16.2 mₑ at 13° from the normal to the ac plane, 19.4 at 12° from a and 220 normal to the ab plane, with a harmonic mean of 25.5. Their density-of-states mass, that of one band with both spins which would hold as many carriers as all their valleys do, is 12.2 mₑ. At the edge's own wavevector, the next band of its spin lies 0.04 eV higher. Among the states within 0.1 eV of the edge, that vertical distance falls to zero. The other spin's edge lies about 1.34 eV higher.", "Holes, whose edge lies at the zone-boundary point k = (0, 0, 0.5): 370 mₑ at 6° from [1−10], 1300 at 3° from [110] and 3400 at 3° from the normal to the ab plane, with a harmonic mean of 790. Their density-of-states mass, that of one band with both spins which would hold as many carriers as all their valleys do, is 16.4 mₑ. At the edge's own wavevector, the next band of its spin lies 0.12 eV lower. Among the states within 0.1 eV of the edge, that vertical distance is no smaller. The other spin's edge lies about 0.56 eV lower.", "HSE06 puts the conduction bottom at zone-boundary point k = (0.5, 0.5, 0.5), so the electrons' masses may differ from these.", "The gap of these bands, 1.05 eV, is well under HSE06's, 2.70, so their edges may be other states than the real ones, or have other shapes.", "The remaining notes are on the crystal's structure and ground state.", "The ground state's moments on plutonium are the spins alone, without the orbital moments that spin–orbit coupling brings. The real moments on plutonium, and their order, may be quite different, or they may vanish.", "The magnetic order is undecided, since the lowest states are too close to rank with confidence."], "on_the_method": {"known_error": "We have no test on magnets or on bands as narrow as its electrons' and holes', whose masses depend strongly on the functional, and whose real carriers often hop as small polarons."}}, "run_times": {"this_property": ["r²SCAN+rVV10 single point with band energies, 5 runs (12 atoms, 96 k-points, spin-polarised): from 5.2 min to 10 min (both of those: bands at 320 k-points) on 16 vCPUs (Intel Xeon), summing to 32 min.", "BoltzTraP2, band interpolation and Boltzmann transport (12 atoms, 6 bands, 197 irreducible k-points): 3 s on 4 vCPUs (AMD EPYC).", "Together these used 8.4 vCPU-hours."]}}